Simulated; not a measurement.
{"formula": "SnTe2", "space_group": "R-3m", "property": "one free layer's structure and bands, and the energy to peel it off the crystal", "method": {"name": "r²SCAN+rVV10", "program": "dft", "known_error": "In our tests its exfoliation energies lay within the wide scatter of measurements for three crystals and 35% under the one measurement for a fourth, and of gapless layers only graphene has been compared, whose work function it put 0.3 eV too low."}, "notes": ["Energies are for each Å² that the layer has in the crystal.", "The layer's values leave out spin–orbit coupling.", "The shortest contact between the crystal's layers is Te–Te.", "The layer was relaxed with about 14 Å of vacuum between its images, keeping its symmetry, and wasn't tested for distortions or unstable vibrations. Its cell is converged to about 0.3% by its stress, with any steps made between relaxations in fixed cells.", "The space group and the ground state are the bulk crystal's, as are the sizes of the errors in the later notes, though their warnings about the method hold for the layer too."], "structure": {"free_layer": {"layer_group_in_its_standard_setting": "p-3m1", "cell": {"a": 4.097, "b": 4.097, "gamma": 120.0}, "columns": ["element", "x", "y", "height_Å"], "atoms": [["Sn", 0.0, 0.0, 0.0], ["Te", 0.3333, 0.6667, -1.75], ["Te", 0.6667, 0.3333, 1.75]], "relaxed_in": "r²SCAN+rVV10"}, "bulk_crystal": {"cell": {"a": 4.181, "c": 37.547}, "sites": [["Sn", "6c", 0, 0, 0.0811], ["Te", "6c", 0, 0, 0.2061], ["Te", "6c", 0, 0, 0.3679]], "relaxed_in": "r²SCAN+rVV10", "starting_structure": "a calculated one from the Open Quantum Materials Database"}}, "values": {"exfoliation_energy_meV_per_Å2": 18.9, "exfoliation_energy_meV_per_atom": 95, "layer_band_gap_eV": 0.0, "layer_work_function_eV": 5.33, "layer_magnetic_order": "none", "layer_thickness_between_outermost_nuclei_Å": 3.5, "layer_strain_when_freed_percent": -2.0, "layer_spacing_in_the_crystal_Å": 6.26, "shortest_contact_between_layers_Å": 3.55}, "ground_state": {"method": "r²SCAN+rVV10", "program": "dft", "energy_above_hull_meV_per_atom": 49, "magnetic_order": "none"}, "notes_on_the_results": {"notes": ["The layer's bands touch or nearly do, so in this method any gap is under 0.05 eV.", "The remaining notes are on the crystal's structure and ground state.", "Another structure of this formula, one built by analogy with a form of SnS₂, in space group P6_3mc, lies 6 meV per atom below the crystal."]}, "run_times": {"this_property": ["r²SCAN+rVV10 single point, 8 runs (6 atoms, 1,014 k-points): 5 to 19 s each on 16 vCPUs, summing to 98 s.", "r²SCAN+rVV10 single point, 2 runs (3 atoms, cell with vacuum): 10 s (196 k-points) and 15 s (169 k-points) on 4 vCPUs (Intel Xeon).", "r²SCAN+rVV10 relaxation in a fixed cell, 3 runs (3 atoms, 169 k-points, cell with vacuum, 4 steps): 15 to 19 s each on 4 vCPUs (Intel Xeon), summing to 51 s.", "r²SCAN+rVV10 single point with band energies (3 atoms, 196 k-points, bands at 115 k-points, cell with vacuum): 20 s on 4 vCPUs (Intel Xeon).", "Together these used 33 vCPU-minutes."]}}